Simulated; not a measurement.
{"step": "Al(CH2CHCH2)(CH3)2* → Al(CH3)2* + CH2CHCH2*", "face": "Ni₂Al₃(10-11)", "about": "Part of a network of reactions for the thermal atomic layer deposition of Ni2Al3 on itself. The slab was cut from the crystal at rev-vdW-DF2's lattice (a = 4.023, c = 4.895 Å), and is 8.5 Å thick, with its lowest 56% of atoms held and Al outermost. In rev-vdW-DF2 it had the lowest surface energy of 27 endings of 9 low-index faces that aren't polar, each in its smallest cell, at chemical potentials midway between those of the film's equilibria with its two neighbouring solids. In rev-vdW-DF2's tests of this slab with Cl, CO and an adatom, a finer k-mesh than the energies' moved an energy of adsorption by up to 0.01 eV (0.9%), a wider cell (where the site was the same) by 0.01 eV (0.9%), and more held layers by 0.04 eV (2.9%), where the percentages are of those energies' mean size.", "method": "Plane-wave PAW DFT in our DFT code. rev-vdW-DF2 made the structures and vibrations, from starts that learned potentials proposed, and r²SCAN+rVV10, optB88-vdW and RPBE are single points on those structures. optB88-vdW is close kin to rev-vdW-DF2, so their agreement shows little, and RPBE has no dispersion, so it binds large fragments too weakly. A star marks what is adsorbed. Each fragment is alone in its cell on a clean face, where a film that grows is crowded and rough. Energies are electronic, with no zero-point energy unless they say so. The slab is Al60Ni30, with its lowest 50 atoms held, in a cell of 1.21 nm² by 25 Å, with a dipole correction. Its k-mesh is 2×2 shifted for structures and 3×3 for energies, which are extrapolated from a Gaussian smearing of 0.2 eV. Each energy had a search for lower electronic states. rev-vdW-DF2's also tested for a magnet, and the other methods have spin only where it found one. Wavenumbers are with the slab held still, so by the reduced mass the stretch of a bond to one of its atoms is too low, by up to about half where that atom is much the lighter. Reactants and products are each at their lowest found, and apart, from runs that aren't among those timed here. Free molecules and solids were relaxed in rev-vdW-DF2 too, in cells and meshes of their own, and each method has one cutoff for them and the slab. Atoms count as bonded within 1.22 times the sum of their covalent radii plus 0.1 Å, and hollows of different stacking aren't told apart.", "search": "The learned potential PET-MAD began 32 scans, and refined the lowest, which it also tried at 24 other places. Another learned potential climbed from 32 copies of the lowest tops. DFT tried 3 of the lowest paths, and a lower one may exist. Moves between sites and conformers are taken to be faster than the step. One calculator jumped between all these structures, which is the likely cause of any warning on its trajectory's energy.", "known_errors": ["Against 15 barriers of small molecules on Ru, Rh, Ir and NiAl, derived from measurements (three are those of functionals that match molecular beams, one of them RPBE), the mean absolute error was 0.41 eV (46% of the mean size) in rev-vdW-DF2, 0.50 (55%) in r²SCAN+rVV10, 0.35 (39%) in optB88-vdW and 0.16 (18%) in RPBE. On average rev-vdW-DF2 put the 7 from the gas 0.56 eV (77%) too low, the 5 splittings on the surface 0.29 eV (31%) too low and the 3 recombinations 0.28 eV (22%) too high. In rev-vdW-DF2, 29 differences between them of over 0.2 eV (0.87 on average) were 58% off, and 86% had the right sign. So rev-vdW-DF2 missed our pass mark (0.2 eV and 25%, with differences under 50% off and 85% right in sign). RPBE met it. Trends between faces are barely tested. No measured case had a halogen, a precursor or a large ligand, or was on Mo or a silicide.", "In all 26 whole reactions that were checked against tabulated enthalpies (of metal halides, carbonyls and RuO₄), all four methods put the way from the gaseous precursor to the film too far uphill, by a mean 1.6 to 1.9 eV a molecule (47% to 57% of the mean size). Their spread doesn't show this error, and how it's shared among the steps is unknown.", "A random 162 steps were searched again on PET-MAD alone, about three times as hard and from another seed. In rev-vdW-DF2 its top was over 0.1 eV lower (about 14% of a typical barrier) in 24, and that much higher in 11. Only 10 of the lower ones were converged saddles that lead to the products, and those were at most 0.5 eV lower.", "As a test of the program alone, VASP made r²SCAN+rVV10 single points on the same structures for 1099 steps of smaller fragments without spin. Its barriers differed from our DFT code's by a mean 0.004 eV (0.6% of their mean size), and by at most 0.03."], "outcome": "The top is a saddle that was converged on DFT's forces, with a negative curvature along its mode. DFT relaxations from its two sides gave the structures before and after it. Those could stop at 0.05 eV/Å, so either may be a shelf and no true minimum.", "top_above_the_reactants_eV": {"rev-vdW-DF2": 0.14, "r²SCAN+rVV10": 0.29, "optB88-vdW": 0.12, "RPBE": 0.07, "range": "0.22 eV, 142% of their mean size (0.17 eV without RPBE)"}, "top_above_the_free_molecule_eV": {"rev-vdW-DF2": -2.09, "r²SCAN+rVV10": -2.09, "optB88-vdW": -2.16, "RPBE": -1.02, "range": "1.14 eV, 62% of their mean size (0.07 eV without RPBE)", "signs": "agree"}, "reaction_energy_eV": {"rev-vdW-DF2": -0.34, "r²SCAN+rVV10": -0.33, "optB88-vdW": -0.32, "RPBE": -0.48, "range": "0.16 eV, 44% of their mean size (0.02 eV without RPBE)", "signs": "agree"}, "rates": {"about": "By transition-state theory, at kT/h over the highest in free energy of the top and the two sides, with no tunnelling, diffusion or count of equivalent paths. Where two fragments meet, a constant is per site, and is to be multiplied by both coverages. The adsorbate's atoms vibrate harmonically on a rigid slab, with imaginary modes and those under 50 cm⁻¹ raised to that, which understates the entropy of what is loosely bound.", "°C": [200, 300, 400], "forward": {"rev-vdW-DF2_zero_point_change_to_the_top_eV": -0.03, "rev-vdW-DF2_prefactor_over_the_top_at_300_°C_per_s": "2.6e+13", "log10_rate_constant_per_s": {"rev-vdW-DF2": [12.2, 12.4, 12.6], "r²SCAN+rVV10": [10.6, 11.1, 11.5], "optB88-vdW": [12.4, 12.6, 12.8], "RPBE": [12.9, 13.0, 13.1], "range": [2.3, 1.9, 1.6], "range_without_RPBE": [1.8, 1.5, 1.3]}}, "backward": {"rev-vdW-DF2_zero_point_change_to_the_top_eV": -0.01, "rev-vdW-DF2_prefactor_over_the_top_at_300_°C_per_s": "3.0e+13", "log10_rate_constant_per_s": {"rev-vdW-DF2": [8.5, 9.4, 10.0], "r²SCAN+rVV10": [7.0, 8.1, 8.9], "optB88-vdW": [8.9, 9.7, 10.3], "RPBE": [7.7, 8.7, 9.5], "range": [1.9, 1.6, 1.4], "range_without_RPBE": [1.9, 1.6, 1.4]}}, "from_the_gas": {"about": "Of an ideal gas that is trapped at every collision, and then either leaves or takes this step, on 15 sites a nm².", "collisions_per_site_and_s_at_10_Pa": [8200.0, 7400.0, 6800.0], "log10_chance_per_collision": {"rev-vdW-DF2": [0.0, 0.0, 0.0], "r²SCAN+rVV10": [0.0, 0.0, 0.0], "optB88-vdW": [0.0, 0.0, 0.0], "RPBE": [0.0, 0.0, 0.0], "range": [0.0, 0.0, 0.0], "range_without_RPBE": [0.0, 0.0, 0.0]}}}, "in_rev-vdW-DF2": {"apart": {"Al(CH2CHCH2)(CH3)2*": "Al to 4 Al; C to 1 Al (×3)", "Al(CH3)2*": "Al to 4 Al; C to 1 Al", "CH2CHCH2*": "C to 1 Al (×3)"}, "along_the_path": {"before": {"eV_against_the_top_on_the_structures_mesh": -0.16, "parting_Al1–C5_Å": 2.25, "bonded": "Al to 4 Al; C to 1 Al (×3)"}, "top": {"eV_against_the_top_on_the_structures_mesh": 0.0, "parting_Al1–C5_Å": 2.98, "bonded": "Al to 4 Al; C to 1 Al (×3)"}, "after": {"eV_against_the_top_on_the_structures_mesh": -0.01, "parting_Al1–C5_Å": 3.33, "bonded": "Al to 3 Al; C to 1 Al (×3)"}}, "at_the_top": {"bonds_to_the_slab_Å": {"Al1–Al(s)": [2.69, 2.93, 2.96, 2.96], "C2–Al(s)": [2.04], "C5–Al(s)": [2.1], "C7–Al(s)": [2.03]}, "own_bonds_Å": {"C2–C5": 1.54, "C5–C7": 1.54, "Al1–C10": 1.99, "Al1–C14": 1.99}, "bader_charge_e": -1.72, "bader_charges_e": {"Al1": 1.64, "C2": -0.63, "C5": -0.56, "C7": -0.63, "C10": -0.7, "C14": -0.7}, "work_function_eV": {"clean": 3.87, "with_it": 4.21}, "largest_move_of_a_slab_atom_Å": 0.44, "wavenumbers_cm-1": "51i 42i 45 62 101 108 114 126 129 161 201 214 372 376 460 498 531 561 569 598 606 623 628 696 775 957 969 1007 1062 1090 1152 1157 1164 1210 1355 1367 1381 1386 1391 1399 2878 2883 2909 2913 2914 2938 2943 2985 2991 2996 2998", "structure_Å": "Al1 0.00 0.00 2.18; C2 -3.07 -2.57 2.17; H3 -3.44 -3.42 2.78; H4 -3.44 -1.65 2.64; C5 -1.53 -2.56 2.14; H6 -1.16 -1.96 2.99; C7 -0.81 -3.93 2.17; H8 -1.39 -4.66 2.77; H9 0.17 -3.82 2.65; C10 -1.47 0.83 3.24; H11 -2.26 1.37 2.68; H12 -0.99 1.57 3.90; H13 -1.96 0.07 3.87; C14 1.39 -0.94 3.26; H15 0.91 -1.39 4.14; H16 1.97 -1.73 2.75; H17 2.12 -0.19 3.61; Al(s) 1.49 -1.15 -0.10; Al(s) -1.72 0.77 -0.10; Al(s) 0.94 1.57 0.20; Al(s) -1.11 -1.86 0.21; Al(s) -3.85 -2.67 0.29; Al(s) -0.52 -4.65 0.29"}}, "notes": ["No barrier was sought between the gas and its adsorbed state."], "run_times": ["a search for a fragment's poses with the learned potential PET-MAD (107 atoms): 1,374 s on 16 vCPUs (AMD EPYC).", "a search for a step's saddles with the learned potential PET-MAD (107 atoms): 1,044 s on 16 vCPUs (AMD EPYC).", "rev-vdW-DF2 search for a saddle and its ends in our DFT code, with the learned potential PET-MAD choosing the steps, 2 runs (107 atoms): 687 to 827 s each on 16 vCPUs (AMD EPYC, Intel Xeon).", "rev-vdW-DF2 relaxation of a slab in our DFT code (90 atoms): 31 s on 16 vCPUs (AMD EPYC).", "rev-vdW-DF2 single point on a slab in our DFT code, with a search for lower electronic states, 3 runs (90 to 107 atoms): 43 to 650 s each on 16 vCPUs (AMD EPYC, Intel Xeon).", "r²SCAN+rVV10 single point on a slab in our DFT code, with a search for lower electronic states, 2 runs (90 to 107 atoms): 135 to 177 s each on 16 vCPUs (AMD EPYC).", "optB88-vdW single point on a slab in our DFT code, with a search for lower electronic states, 2 runs (90 to 107 atoms): 32 to 107 s each on 16 vCPUs (AMD EPYC, Intel Xeon).", "RPBE single point on a slab in our DFT code, with a search for lower electronic states, 2 runs (90 to 107 atoms): 38 to 42 s each on 16 vCPUs (AMD EPYC).", "searches for saddles and their ends with a learned potential, and not DFT (107 atoms): 26 s on one shared H100.", "rev-vdW-DF2 force constants of an adsorbate by finite differences in our DFT code, 3 runs (107 atoms): 453 to 1,712 s each on 16 vCPUs (AMD EPYC, Intel Xeon)."]}